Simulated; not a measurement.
{"formula": "ZrMn6Ge6", "space_group": "P6/mmm", "property": "magnetic moments under pressure", "method": {"name": "r²SCAN, from cells of slightly less and more volume with the shape and atoms relaxed, at 0 K", "program": "dft", "known_error": "In our tests of r²SCAN on three strongly magnetic metals, the net moment's fall with pressure was within 12% of the measured one in two of them, but three times too small in YFe₂, and in 29 crystals whose d ln m/d ln V was 1 or more, another meta-GGA found no magnetic order in half, and typically differed by a factor of two in the rest."}, "notes": ["r²SCAN can give V, Cr or Mn moments that are too large, or that the real metal lacks, and may then make it far too soft. In one test, on ten metals in which a third or more of the atoms were of those elements and had at least 1 μB, three bulk moduli were 24 to 43% below the measured ones, and the rest within 18%.", "The remaining notes are on the crystal's structure and ground state.", "r²SCAN can give a metal moments that are too large, or that the real one lacks, and can choose the wrong order."], "values": {"log_moment_slope_with_log_volume": 1.08, "hydrostatic_bulk_modulus_GPa": 143}, "structure": {"cell": {"a": 5.104, "c": 8.147}, "sites": [["Zr", "1a", 0, 0, 0], ["Mn", "6i", 0.5, 0, 0.2499], ["Ge", "2c", "1/3", "2/3", 0], ["Ge", "2d", "1/3", "2/3", 0.5], ["Ge", "2e", 0, 0, 0.3393]], "relaxed_in": "r²SCAN", "starting_structure": "a measured one from the Crystallography Open Database"}, "ground_state": {"method": "r²SCAN", "program": "dft", "energy_above_hull_meV_per_atom": 4, "magnetic_order": "antiferromagnetic"}, "notes_on_the_results": {"notes": ["With 2% less and more volume (steps of 0.02 in ln V), and the shape and atoms relaxed, in the same magnetic order, the pressure changes by +3.04 and −2.69 GPa, which is a bulk modulus of 143 GPa. Each 1% of volume changes a by 0.35% and c by 0.29%.", "The integral of the spin density's size, which is 1.29 μB per atom, changes by −2.07% when squeezed and by +2.23% when stretched, so d ln m/d ln V is 1.08."]}, "run_times": {"this_property": ["r²SCAN relaxation in a fixed cell, 5 runs (26 atoms, 300 k-points, spin-polarised): from 36 s (2 steps) to 58 s (3 steps) on 16 vCPUs (AMD EPYC), summing to 3.5 min."]}}